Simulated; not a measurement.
{"formula": "Bi3Mg2Sb3O14", "space_group": "R-3m", "property": "spin–orbit splittings at the band edges", "method": {"name": "r²SCAN with spin–orbit coupling", "program": "dft", "known_error": "In our tests on 11 semiconductors with no atom heavier than tellurium, r²SCAN's split-off energies were typically 5% under the measured ones (in Carrier and Wei, arXiv:cond-mat/0403409), while its gaps are usually too narrow, and its spin splittings have had only one test against measurement (Sakano et al., arXiv:1205.3005)."}, "notes": ["The bands, and so the gap, were made self-consistent with spin–orbit coupling, with no atom moved.", "The crystal has an inversion, which with time reversal keeps every level twofold, so no band's spins are split.", "Coordinates of k are in the reciprocal axes of the conventional cell.", "The remaining notes are on the crystal's structure and ground state.", "With spin–orbit coupling a gap in r²SCAN is usually too narrow, so it needn't be nearer the real one than the gap without."], "structure": {"cell": {"a": 7.404, "c": 17.713}, "sites": [["Bi", "9d", 0.5, 0, 0.5], ["Mg", "3a", 0, 0, 0], ["Mg", "3b", 0, 0, 0.5], ["Sb", "9e", 0.5, 0, 0], ["O", "6c", 0, 0, 0.1113], ["O", "18h", 0.1345, 0.8655, 0.6866], ["O", "18h", 0.1426, 0.8574, 0.4419]], "relaxed_in": "r²SCAN", "starting_structure": "a guess, made by putting other elements into another crystal's structure, and relaxing or resizing it with learned potentials"}, "values": {"r²SCAN_gap_without_the_coupling_eV": 3.29, "r²SCAN_gap_with_the_coupling_eV": 2.8, "valence_top_at": "zone-boundary point k = (0, 0.5, 1)", "conduction_bottom_at": "zone-boundary point k = (0, 0, 1.5)", "valence_spin_splitting_meV": 0, "valence_spin_splitting_coefficient_α_eV_Å": 0, "conduction_spin_splitting_meV": 0, "conduction_spin_splitting_coefficient_α_eV_Å": 0}, "ground_state": {"method": "r²SCAN", "program": "dft", "energy_above_hull_meV_per_atom": 7, "magnetic_order": "none"}, "notes_on_the_results": {"notes": ["Without the coupling, neither edge is a threefold level that lies clear of the other bands, so no split-off energy is given.", "The remaining notes are on the crystal's structure and ground state.", "Without spin–orbit coupling, a wide gap in r²SCAN of an oxide of Bi is typically within about 10% of the measured edge of absorption."]}, "run_times": {"this_property": ["r²SCAN+SOC single point with band energies (22 atoms, 50 k-points, with a search for the band edges over many further k-points): 14 s on 16 vCPUs (AMD EPYC)."]}}